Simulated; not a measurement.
{"formula": "Ag2Sn", "space_group": "I4/mmm", "property": "orbital make-up of the electronic states", "method": {"name": "r²SCAN, with Löwdin's projections of the states", "program": "our DFT code", "known_error": "In our tests on 61 crystals, our DFT code and VASP agreed within 0.05 eV on a centre and 1 point on a share nine times in ten, but another choice of orbitals often changes a share by 10 to 60% of itself, and typically moves a centre by 0.1 eV, or by 0.3 for an early metal's d and 0.7 for a metal's p."}, "notes": ["Our DFT code projects the states on free atoms' orbitals, made orthogonal by Löwdin's method, and our own script averages over energy, so counts and shares are approximate.", "A shell's centre is the mean energy of the middle 80% of its filled states, over all its element's atoms, and its marks are the means around their 10% and 90% points. Its count includes its share of the bonds, so a formally empty shell has one too.", "Energies are from the Fermi level, and states are counted down to −12 eV, or −17 for Sn 5s and Sn 5p. A shell may have gaps between its marks, so its centre is a mean and needn't be a level. Weight in a distant band can pull a mark far out, and the centre too.", "Densities of states are of both spins, and are converged to about 5%, except beside narrow peaks and in dips. Those at the Fermi level are averaged over about 0.1 eV, so beside a steep edge they take in its tail.", "The rest of the states lies in shells that aren't named, such as most elements' outer s, or in no orbital, as between the atoms. Most metals' empty p shells aren't projected on, so their neighbours' counts and shares take in part of that weight.", "These states are calculated without spin–orbit coupling, which would split Sn 5p.", "The remaining notes are on the crystal's structure and ground state.", "r²SCAN puts grey tin, the reference for Sn, about 0.1 eV per atom too far below white tin, the metal (against the real difference in Mehl et al., arXiv:2010.07168). So a metal's formation energy can be about 0.1 eV too high for each Sn atom, as our fit to measured intermetallics also finds, with a wide scatter. That changes its energy above the hull only where elemental Sn is a competing phase."], "values": {"filled_shells": {"Ag 4d": {"electrons_per_atom": 9.8, "centre_eV": -5.21, "lower_mark_eV": -6.1, "upper_mark_eV": -4.1}, "Sn 5s": {"electrons_per_atom": 1.7, "centre_eV": -7.29, "lower_mark_eV": -9.6, "upper_mark_eV": -1.8}, "Sn 5p": {"electrons_per_atom": 3.0, "centre_eV": -3.41, "lower_mark_eV": -6.6, "upper_mark_eV": -0.6}}, "states_at_the_fermi_level_per_eV_per_atom": 0.31, "mean_states_per_eV_per_atom_in_ranges_from_the_fermi_level": {"−1.5 to 0 eV": 0.31, "−0.3 to 0 eV": 0.29, "0 to 0.3 eV": 0.31, "0 to 1.5 eV": 0.32}, "shares_at_the_fermi_level_percent": {"Sn 5p": 56, "Ag 4d": 11, "Sn 5s": 8, "the rest": 25}, "states_at_the_fermi_level_per_eV_per_atom_of_its_element": {"Ag 4d": 0.054, "Sn 5s": 0.073, "Sn 5p": 0.52}}, "structure": {"cell": {"a": 3.693, "c": 8.771}, "sites": [["Ag", "4e", 0, 0, 0.3297], ["Sn", "2a", 0, 0, 0]], "relaxed_in": "r²SCAN", "starting_structure": "a calculated one from the Alexandria database"}, "ground_state": {"method": "r²SCAN", "program": "our DFT code", "energy_above_hull_meV_per_atom": 83, "magnetic_order": "none"}, "notes_on_the_results": {"notes": ["Within 1.5 eV of the Fermi level the density of states, per eV and atom and averaged over about 0.1 eV, is highest (0.42) at +1.30 eV. Within 1.5 eV of the Fermi level it is lowest (0.26) at +0.75 eV."]}, "run_times": {"this_property": ["Our DFT code, r²SCAN single point with density of states (3 atoms, 10×10×10 k-mesh, 19×19×19 k-mesh for the density of states): 16 s on 4 vCPUs (AMD EPYC)."]}}